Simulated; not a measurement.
{"formula": "ZrV4W", "space_group": "F-43m", "property": "optical response and colour of a metal", "method": {"name": "r²SCAN", "program": "dft", "known_error": "In our tests on 21 metals, its reflectance near 633 nm missed the measured one by 4 percentage points in the median, but by 19 to 28 in copper, TiN and AuAl₂, and in an earlier test by 38 in VN."}, "notes": ["The spectrum is that of independent particles, without local fields or spin–orbit coupling. The free electrons' damping isn't calculated, but taken as 0.1 eV. The transitions between bands are smeared by 0.1 eV, and their lifetimes, which would smooth peaks and dips, are left out.", "A reflectance is a flat surface's at normal incidence, and the colour is that of its mirror reflection in daylight. They and ε are means over polarisations. The film is free-standing and has that mean ε, and the sunlight is AM1.5G. The sphere is far smaller than the wavelength, and a value for a range is a mean over photon energy.", "These are the figures of the magnetic order that is given, and can change much with that order. The plasma energy and colour can be far off if the moments are false.", "The lowest plasmon is taken as the first energy at which ε₁ rises through zero with an ε₂ under 2, or under 5 if that zero is sharp. The strongest peak of energy loss can lie far higher. Over 8 eV ε₁ often grazes zero, so the plasmon can be many eV wide, and another zero could have counted. Its energy hasn't been tested against measurement."], "caution": "The crystal's structure or ground state is in some doubt; see the notes after the results.", "values": {"unscreened_plasma_energy_of_free_electrons_eV": 3.02, "lowest_plasmon_eV": 11.21, "interband_onset_eV": null, "reflectance_percent": {"450 nm": 61, "550 nm": 65, "633 nm": 63, "650 nm": 63}, "permittivity_at_633_nm": {"ε1": 4.4, "ε2": 42}, "interband_ε2": {"0.5 eV": 63, "0.75 eV": 55, "1 eV": 43, "1.25 eV": 37, "1.5 eV": 39, "2 eV": 42, "3 eV": 17, "5 eV": 14}, "colour_CIELAB": {"L*": 84, "a*": -2, "b*": 2, "C*": 3}, "sunlight_absorbed_by_an_opaque_piece_percent": 37, "daylight_through_a_10_nm_film_percent": 11, "absorption_of_a_small_sphere_in_water_um2_per_um3": {"400 to 700 nm": 9.9, "700 to 1350 nm": 3.1}, "mean_interband_ε2_from_800_to_2500_nm": 46}, "structure": {"cell": {"a": 7.142}, "sites": [["Zr", "4a", 0, 0, 0], ["V", "16e", 0.6252, 0.6252, 0.6252], ["W", "4c", 0.25, 0.25, 0.25]], "relaxed_in": "r²SCAN", "starting_structure": "a calculated one from the Alexandria database"}, "ground_state": {"method": "r²SCAN", "program": "dft", "energy_above_hull_meV_per_atom": 60, "magnetic_order": "ferromagnetic", "kind_of_order_is_decided_in_this_method": false}, "notes_on_the_results": {"notes": ["The mean ε₁ first rises through zero at 0.63 eV, but with an ε₂ of 61 that is too damped to count as a plasmon. The lowest zero that is sharp, or has little loss, is the plasmon at 11.21 eV.", "The mean ε₂ of the transitions between bands is already over 1 at 0.3 eV, the lowest energy that is looked at, so no onset is given. A clear window, in which it stays under 1 just above the plasmon, is looked for only where the plasmon lies under 5 eV.", "Between 0.5 and 5 eV, a small sphere of it in water absorbs with its most prominent peak at 4.92 eV, where its cross-section for each volume is 42 μm² per μm³ and ε is −4.9 + 12i. The sphere's plasmon needs ε₁ near −3.5 and a small ε₂.", "The remaining notes are on the crystal's structure and ground state.", "DFT often gives a metal weak moments that the real one lacks, so this one's may not be real."]}, "run_times": {"this_property": ["r²SCAN single point with independent-particle optics (6 atoms, 1,024 k-points, 99 bands, k·p interpolation between the k-points, spin-polarised): 84 s on 4 vCPUs (AMD EPYC)."]}}